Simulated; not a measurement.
{"formula": "AuZr4N3", "space_group": "P6_3/mmc", "property": "optical response and colour of a metal", "method": {"name": "r²SCAN", "program": "dft", "known_error": "In our tests on 21 metals, its reflectance near 633 nm missed the measured one by 4 percentage points in the median, but by 19 to 28 in copper, TiN and AuAl₂, and in an earlier test by 38 in VN."}, "notes": ["The spectrum is that of independent particles, without local fields or spin–orbit coupling. The free electrons' damping isn't calculated, but taken as 0.1 eV. The transitions between bands are smeared by 0.1 eV, and their lifetimes, which would smooth peaks and dips, are left out.", "A reflectance is a flat surface's at normal incidence, and the colour is that of its mirror reflection in daylight. They and ε are means over polarisations. The film is free-standing and has that mean ε, and the sunlight is AM1.5G. The sphere is far smaller than the wavelength, and a value for a range is a mean over photon energy. The dip is the lowest clear local minimum from 390 to 750 nm, and its place is only rough.", "The lowest plasmon is taken as the first energy at which ε₁ rises through zero with an ε₂ under 2, or under 5 if that zero is sharp. The strongest peak of energy loss can lie far higher. Over 8 eV ε₁ often grazes zero, so the plasmon can be many eV wide, and another zero could have counted. Its energy hasn't been tested against measurement."], "structure": {"cell": {"a": 3.268, "c": 24.647}, "sites": [["Au", "2c", "1/3", "2/3", 0.25], ["Zr", "4e", 0, 0, 0.1582], ["Zr", "4f", "1/3", "2/3", 0.0547], ["N", "2a", 0, 0, 0], ["N", "4f", "1/3", "2/3", 0.6068]], "relaxed_in": "r²SCAN", "starting_structure": "a calculated one from the Open Quantum Materials Database"}, "values": {"unscreened_plasma_energy_of_free_electrons_eV": 3.69, "least_unscreened_plasma_energy_over_polarisations_eV": 2.56, "polarisation_of_plasmon_and_onset": "across c", "lowest_plasmon_eV": 14.79, "interband_onset_eV": null, "reflectance_percent": {"450 nm": 54, "550 nm": 59, "633 nm": 64, "650 nm": 66}, "permittivity_at_633_nm": {"ε1": -6.7, "ε2": 14}, "dip_in_reflectance": {"wavelength_nm": 550, "reflectance_percent": 59}, "interband_ε2": {"0.5 eV": 106, "0.75 eV": 65, "1 eV": 51, "1.25 eV": 37, "1.5 eV": 24, "2 eV": 14, "3 eV": 5.3, "5 eV": 6.1}, "plasmonic_quality_−ε1/ε2_at_633_nm": 0.49, "colour_CIELAB": {"L*": 83, "a*": -2, "b*": 7, "C*": 8}, "sunlight_absorbed_by_an_opaque_piece_percent": 34, "daylight_through_a_10_nm_film_percent": 29, "width_of_hyperbolic_range_eV": 0.0, "absorption_of_a_small_sphere_in_water_um2_per_um3": {"400 to 700 nm": 29, "700 to 1350 nm": 3.8}, "mean_interband_ε2_from_800_to_2500_nm": 53}, "ground_state": {"method": "r²SCAN", "program": "dft", "energy_above_hull_meV_per_atom": 74, "magnetic_order": "none"}, "notes_on_the_results": {"notes": ["The free electrons' plasma energy is 3.69 eV (4.1 across c and 2.6 along c). The plasmon is given for light polarised across c, where the crystal conducts best. That polarisation's ε₁ first rises through zero at 3.09 eV, but with an ε₂ of 5.9 that is too damped to count as a plasmon. The lowest zero that is sharp, or has little loss, is the plasmon at 14.79 eV.", "Up to 8 eV, the mean ε₂ of the transitions between bands has a local peak of 8.6 at 7.0 eV. For light polarised across c, the ε₂ of the transitions between bands is already over 1 at 0.3 eV, the lowest energy that is looked at, so no onset is given. A clear window, in which it stays under 1 just above the plasmon, is looked for only where the plasmon lies under 5 eV.", "At 633 nm, by axis, ε is −11 + 9.8i across c and 1.3 + 21i along c. Depending on the polarisation, it reflects 70% across c and 54% along c, a contrast of 16 points.", "Between 0.5 and 5 eV, a small sphere of it in water absorbs with its most prominent peak at 3.18 eV, where its cross-section for each volume is 56 μm² per μm³ and ε is −2.7 + 3.7i for the polarisation that absorbs most. The sphere's plasmon needs ε₁ near −3.5 and a small ε₂.", "From 0.3 eV, the lowest energy that is looked at, to 0.82 eV, ε₁ is negative for one polarisation and positive for another, and that is the widest of several such stretches. But to count as hyperbolic it has to be larger in size than ε₂ in both, and no such range is 0.05 eV wide. Within that stretch it comes nearest at 0.47 eV, where ε is −29 + 141i across c and 9.7 + 80i along c."]}, "run_times": {"this_property": ["r²SCAN single point with independent-particle optics (16 atoms, 338 k-points, 195 bands, k·p interpolation between the k-points): 5.3 min on 4 vCPUs (Intel Xeon)."]}}